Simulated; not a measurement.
{"formula": "YSc4S6", "space_group": "Cmcm", "property": "plasma frequency and Fermi velocity", "method": {"name": "r²SCAN", "program": "The DFT code and BoltzTraP2 26.3.1", "known_error": "In our tests on 28 metals, its plasma frequencies missed the measured ones by 13% in the median and were mostly too high, most of all in the magnets Fe and FeSn, at 1.7 and 2.6 times the measured."}, "notes": ["BoltzTraP2 interpolated the bands from 258 irreducible k-points. The sums over the Fermi surface are at 300 K, without spin–orbit coupling. The plasma frequency is Drude's, unscreened. All electrons are taken to have one mean free path λ, which isn't calculated. Correlations that make electrons heavier are left out."], "values": {"plasma_frequency_eV": 3.22, "rms_fermi_velocity_1e5_m_per_s": 4.75, "resistivity_times_mean_free_path_1e-16_ohm_m2": 23.8, "lowest_plasma_frequency_eV": 1.02, "highest_plasma_frequency_eV": 3.97, "resistivity_times_mean_free_path_along_best_axis_1e-16_ohm_m2": 15.9, "resistivity_times_mean_free_path_along_worst_axis_1e-16_ohm_m2": 175}, "structure": {"cell": {"a": 3.677, "b": 12.129, "c": 18.975}, "sites": [["Y", "4c", 0, 0.1524, 0.25], ["Sc", "8f", 0, 0.0937, 0.6248], ["Sc", "8f", 0, 0.3601, 0.5393], ["S", "4a", 0, 0, 0], ["S", "4c", 0, 0.8169, 0.25], ["S", "8f", 0, 0.2694, 0.0864], ["S", "8f", 0, 0.4537, 0.6624]], "relaxed_in": "r²SCAN", "starting_structure": "a calculated one from the Alexandria database"}, "ground_state": {"method": "r²SCAN", "program": "dft", "energy_above_hull_meV_per_atom": 23, "magnetic_order": "none"}, "notes_on_the_results": {"notes": ["The plasma frequency is 3.97 eV along a, 3.76 along b and 1.02 along c, with a root mean square of 3.22. On their own k-mesh, these sums have 0.34 states per eV and atom at the Fermi level.", "The resistivity times λ is 15.9 × 10⁻¹⁶ Ω m² along a, 17.5 along b and 175 along c, with a harmonic mean of 23.8."]}, "run_times": {"this_property": ["r²SCAN single point with band energies, 5 runs (22 atoms, 216 k-points): from 24 s (bands at 54 k-points) to 47 s (bands at 320 k-points) on 16 vCPUs (AMD EPYC), summing to 3.1 min.", "BoltzTraP2, band interpolation and Boltzmann transport, 3 runs (22 atoms, 8 bands): from 4 s (54 irreducible k-points) to 4 s (258 irreducible k-points) on 4 vCPUs, summing to 12 s.", "Together these used 50 vCPU-minutes."]}}